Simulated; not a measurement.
{"formula": "Co2MnGa", "space_group": "Fm-3m", "property": "Raman spectrum", "method": {"name": "harmonic modes at Γ, from force constants by displacements in r²SCAN", "program": "The DFT code, with our own scripts for the modes and their symmetries", "known_error": "In our tests on 8 metals, half of 23 measured Raman lines were met within 2.1%, but three were 13 to 15% off."}, "notes": ["The lines' areas aren't calculated.", "Scattering by magnons is left out.", "The k-points can move a metal's low modes far: in our tests a denser mesh raised one by half in one metal, and made a large imaginary one real in another.", "The remaining notes are on the crystal's structure and ground state.", "r²SCAN can give a metal moments that are too large, or that the real one lacks, and can choose the wrong order."], "caution": "Some of these results are doubtful; see the notes after them.", "structure": {"cell": {"a": 5.677}, "sites": [["Co", "8c", 0.25, 0.25, 0.25], ["Mn", "4a", 0, 0, 0], ["Ga", "4b", 0.5, 0.5, 0.5]], "relaxed_in": "r²SCAN", "starting_structure": "a calculated one from the Materials Project"}, "values": {"lines_allowed_by_symmetry": 1, "strongest_line_cm-1": 227, "strongest_line_percent_of_area": null, "strongest_line_efficiency_1e-9_per_cm_per_sr": null, "total_efficiency_1e-9_per_cm_per_sr": null, "lines": [{"frequency_cm-1": 227, "symmetry": "T2g", "kinetic_energy_and_motion": "Co 100%"}], "optical_modes_by_where_symmetry_allows_them": {"Raman": "T2g", "infrared": "2T1u"}}, "ground_state": {"method": "r²SCAN", "program": "dft", "energy_above_hull_meV_per_atom": 0, "magnetic_order": "ferromagnetic"}, "notes_on_the_results": {"notes": ["In r²SCAN the crystal has no gap, so any laser would be in resonance.", "A separate calculation of its harmonic spectrum, by frozen waves, found no imaginary mode at its own wavevectors."]}, "run_times": {"this_property": ["r²SCAN finite-difference Γ-point phonons with their ground state (4 atoms, 16×16×16 k-mesh, spin-polarised): 75 s on 16 vCPUs (AMD EPYC)."]}}